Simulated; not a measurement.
{"series": "Scattering at the faces of RhSi (B20), flat and bare", "what_changes": "the face", "about": "These values are gathered from the members' own records, and the series may have further members that aren't given here. A pair of members is compared in the methods that have both. The methods disagree on it if two put it in opposite orders, each by more than any stated margin, and it's otherwise too close to tell if one is within that margin. Signs are counted likewise. A percentage is null where the mean size is within the margin. Agreement between methods doesn't show that they're right.", "quantities": [{"quantity": "drift_lost", "methods_and_checks": ["Plane-wave PAW DFT in the DFT code gave the probabilities with which the face reflects each Bloch state at the Fermi level of a half-infinite crystal into each other one. Boltzmann's equation then gave what that costs a current along the face, with the crystal's own band velocities and one mean free path for all states. Nothing is fitted. Each face is flat, and was relaxed in r²SCAN in its smallest repeat. All methods share those structures. Faces and their endings were chosen by their geometry, and not by their energies. drift_lost is 0 for a face that keeps every electron's velocity along it, and 1 for a diffuse one, and it passes 1 where electrons are turned back. One minus it is the specularity that gives a thick film the same resistivity under Fuchs' boundary condition on this crystal's own Fermi surface. That isn't the one that the free-electron formula would fit, nor the share that keeps its wavevector. The added resistivity times the thickness is for one such face on a film that is much thicker than the mean free path, and doesn't depend on that path. Both are means over the current's directions in the face, unless one is named. A point defect's cross-section is the rise in drift_lost over the flat bare face's, times the area for each defect. The atoms are frozen. Left out are roughness on scales beyond the cell, any conduction by surface states or by a covering layer itself, collisions while an electron lingers at the face, and a thin film's own quantised bands. This method missed its lab check. The main method differed from 14 measured rises in resistivity of thin single-crystal films, of 6 elemental metals, by a factor of 1.8 on average (all too low), with a guessed roughness or cover and the other face diffuse. In the one magnet it was over fourfold too low. It differed from 12 measured effects of covering or roughening a face by a factor of 2.0 on average, and on differences between one metal's covers did hardly better than predicting none. Nearly all of those measurements are from one laboratory. No compound has a firm check. Earlier calculations of scattering at faces missed too. For adsorbates in eight small cells, a cutoff of 570 eV, a thicker slab and a denser self-consistent mesh each moved drift_lost by at most 1.5%, four times the summed k-points by at most 3% (but one bare face's by 7%), and a deeper and finer relaxation by at most 6%. Cells 1.5 times as wide moved it by at most 3% for four rough faces and by +13% for an oxidised one, and raised four lone adsorbates' cross-sections by 0 to 23%. A smearing of 0.2 eV can itself change a face's reflections. Quantum wave packets, in tight-binding models fitted to DFT, were run on wide unrelaxed films 4 to 10 nm thick, with a lifetime of 15 fs. Their rise over the bulk's resistivity was the following multiple of this model's for the same finite film: 1.07 to 1.4 for rough Cu(111) and Cu(100), 1.4 to 1.6 for rough Rh(111), 1.6 to 2.4 for rough Mo(100), 0.8 to 0.9 for flat Cu(111), 1.2 to 1.3 for flat Rh(111), and 1.6 to 1.9 for flat Mo(100). On flat Cu(100) they gave a rise of 2 to 4%, where this model gives under 0.5%."], "members": [{"member": "B20-RhSi(100), ending in Rh and Si that lies 0.89 Å above the next layer, of Rh and Si", "note": "This chiral structure can have topological surface states, whose own conduction is left out, so its thin films may be far less resistive than these values suggest. Its values are averaged over the thermal window at 300 K, and aren't the Fermi level's alone. With one lifetime in place of one path, its drift_lost in r²SCAN is 0.17.", "r²SCAN": 0.187, "PBEsol": 0.194, "LAK": 0.182}, {"member": "B20-RhSi(110), ending in Si that lies 0.61 Å above the next layer, of Rh and Si", "note": "This chiral structure can have topological surface states, whose own conduction is left out, so its thin films may be far less resistive than these values suggest. Its values are averaged over the thermal window at 300 K, and aren't the Fermi level's alone. With one lifetime in place of one path, its drift_lost in r²SCAN is 0.13. Its own record has a further doubt.", "r²SCAN": 0.146, "PBEsol": 0.147, "LAK": 0.143}], "agreement": {"margin": 0.02, "all methods": {"on_each_member's_sign": {"agree": 2, "disagree": 0}, "on_each_pair's_order": {"agree": 1, "disagree": 0}}, "PBEsol against r²SCAN": {"on_each_member's_sign": {"agree": 2, "disagree": 0}, "on_each_pair's_order": {"agree": 1, "disagree": 0}, "mean_difference": 0.004, "mean_absolute_difference_as_percent_of_the_mean_size": 2.4, "mean_absolute_difference_in_changes_between_members_as_percent_of_their_mean_size": 14.6}, "LAK against r²SCAN": {"on_each_member's_sign": {"agree": 2, "disagree": 0}, "on_each_pair's_order": {"agree": 1, "disagree": 0}, "mean_difference": -0.004, "mean_absolute_difference_as_percent_of_the_mean_size": 2.4, "mean_absolute_difference_in_changes_between_members_as_percent_of_their_mean_size": 4.9}}}, {"quantity": "one face's added resistivity times the film's thickness, in µΩ cm nm", "methods_and_checks": ["Plane-wave PAW DFT in the DFT code gave the probabilities with which the face reflects each Bloch state at the Fermi level of a half-infinite crystal into each other one. Boltzmann's equation then gave what that costs a current along the face, with the crystal's own band velocities and one mean free path for all states. Nothing is fitted. Each face is flat, and was relaxed in r²SCAN in its smallest repeat. All methods share those structures. Faces and their endings were chosen by their geometry, and not by their energies. drift_lost is 0 for a face that keeps every electron's velocity along it, and 1 for a diffuse one, and it passes 1 where electrons are turned back. One minus it is the specularity that gives a thick film the same resistivity under Fuchs' boundary condition on this crystal's own Fermi surface. That isn't the one that the free-electron formula would fit, nor the share that keeps its wavevector. The added resistivity times the thickness is for one such face on a film that is much thicker than the mean free path, and doesn't depend on that path. Both are means over the current's directions in the face, unless one is named. A point defect's cross-section is the rise in drift_lost over the flat bare face's, times the area for each defect. The atoms are frozen. Left out are roughness on scales beyond the cell, any conduction by surface states or by a covering layer itself, collisions while an electron lingers at the face, and a thin film's own quantised bands. This method missed its lab check. The main method differed from 14 measured rises in resistivity of thin single-crystal films, of 6 elemental metals, by a factor of 1.8 on average (all too low), with a guessed roughness or cover and the other face diffuse. In the one magnet it was over fourfold too low. It differed from 12 measured effects of covering or roughening a face by a factor of 2.0 on average, and on differences between one metal's covers did hardly better than predicting none. Nearly all of those measurements are from one laboratory. No compound has a firm check. Earlier calculations of scattering at faces missed too. For adsorbates in eight small cells, a cutoff of 570 eV, a thicker slab and a denser self-consistent mesh each moved drift_lost by at most 1.5%, four times the summed k-points by at most 3% (but one bare face's by 7%), and a deeper and finer relaxation by at most 6%. Cells 1.5 times as wide moved it by at most 3% for four rough faces and by +13% for an oxidised one, and raised four lone adsorbates' cross-sections by 0 to 23%. A smearing of 0.2 eV can itself change a face's reflections. Quantum wave packets, in tight-binding models fitted to DFT, were run on wide unrelaxed films 4 to 10 nm thick, with a lifetime of 15 fs. Their rise over the bulk's resistivity was the following multiple of this model's for the same finite film: 1.07 to 1.4 for rough Cu(111) and Cu(100), 1.4 to 1.6 for rough Rh(111), 1.6 to 2.4 for rough Mo(100), 0.8 to 0.9 for flat Cu(111), 1.2 to 1.3 for flat Rh(111), and 1.6 to 1.9 for flat Mo(100). On flat Cu(100) they gave a rise of 2 to 4%, where this model gives under 0.5%."], "members": [{"member": "B20-RhSi(100), ending in Rh and Si that lies 0.89 Å above the next layer, of Rh and Si", "note": "This chiral structure can have topological surface states, whose own conduction is left out, so its thin films may be far less resistive than these values suggest. Its values are averaged over the thermal window at 300 K, and aren't the Fermi level's alone. With one lifetime in place of one path, its drift_lost in r²SCAN is 0.17.", "r²SCAN": 24.63, "PBEsol": 25.1, "LAK": 24.34}, {"member": "B20-RhSi(110), ending in Si that lies 0.61 Å above the next layer, of Rh and Si", "note": "This chiral structure can have topological surface states, whose own conduction is left out, so its thin films may be far less resistive than these values suggest. Its values are averaged over the thermal window at 300 K, and aren't the Fermi level's alone. With one lifetime in place of one path, its drift_lost in r²SCAN is 0.13. Its own record has a further doubt.", "r²SCAN": 21.1, "PBEsol": 20.7, "LAK": 20.92}], "agreement": {"margin": 0.3, "all methods": {"on_each_member's_sign": {"agree": 2, "disagree": 0}, "on_each_pair's_order": {"agree": 1, "disagree": 0}}, "PBEsol against r²SCAN": {"on_each_member's_sign": {"agree": 2, "disagree": 0}, "on_each_pair's_order": {"agree": 1, "disagree": 0}, "mean_difference": 0.035, "mean_absolute_difference_as_percent_of_the_mean_size": 1.9, "mean_absolute_difference_in_changes_between_members_as_percent_of_their_mean_size": 24.6}, "LAK against r²SCAN": {"on_each_member's_sign": {"agree": 2, "disagree": 0}, "on_each_pair's_order": {"agree": 1, "disagree": 0}, "mean_difference": -0.235, "mean_absolute_difference_as_percent_of_the_mean_size": 1.0, "mean_absolute_difference_in_changes_between_members_as_percent_of_their_mean_size": 3.1}}}]}